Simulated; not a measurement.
{"material": "amorphous As₂₉Sb₁₀In₉Se₅₂", "nominal_atomic_percent": {"As": 29.0, "In": 9.0, "Sb": 10.0, "Se": 52.0}, "how_its_cells_were_made": "A learned potential (a NEP) cooled 6 melts of about 100 atoms (starting temperature 1200 K) at 0.7 K/ps, under 0.3 GPa, and another, PET-MAD, annealed them. VASP, in r²SCAN+rVV10 without spin, then relaxed each glass's atoms and volume at 0 K. The melts were cooled under a load, which was chosen to bring six trial glasses near their measured densities. So fast a quench leaves more disorder than a real glass has, and the composition may really crystallise or unmix.", "cell": "Number 6 of 6. One cell's values scatter about the glass's.", "atoms_in_the_cell": {"As": 29, "In": 9, "Sb": 10, "Se": 52}, "structure": {"method": "A learned potential's quench, last relaxed in r²SCAN+rVV10 by our DFT code.", "cubic_cell_side_angstrom": 14.128, "positions_angstrom": {"As": [[2.65, 12.33, 0.17], [4.58, 6.24, 0.23], [3.06, 8.04, 11.67], [3.16, 10.18, 4.71], [5.46, 13.47, 2.32], [0.81, 14.04, 6.36], [11.37, 0.1, 5.33], [13.4, 9.7, 0.13], [6.08, 11.81, 8.23], [1.36, 11.45, 10.82], [6.38, 12.04, 10.75], [4.4, 11.3, 1.75], [8.42, 11.3, 3.62], [13.63, 13.67, 13.01], [4.98, 14.12, 10.37], [7.25, 2.58, 5.34], [11.13, 2.31, 6.45], [9.38, 0.5, 3.87], [9.6, 2.92, 4.58], [3.66, 1.94, 5.11], [11.45, 10.89, 1.36], [7.63, 12.46, 1.5], [9.01, 4.59, 1.73], [10.36, 6.54, 0.84], [2.49, 2.94, 7.01], [1.09, 3.64, 12.94], [9.95, 13.35, 13.53], [8.22, 3.04, 14.11], [3.01, 13.67, 5.18]], "In": [[12.13, 7.5, 8.1], [8.17, 0.82, 9.29], [1.72, 2.15, 3.3], [4.69, 3.9, 10.72], [5.24, 6.04, 7.4], [12.52, 11.14, 6.55], [4.2, 2.5, 0.06], [0.78, 10.0, 3.61], [6.29, 8.64, 4.62]], "Sb": [[10.18, 8.27, 11.53], [13.58, 6.74, 11.7], [1.47, 5.44, 8.41], [9.1, 9.94, 8.26], [3.04, 9.33, 7.28], [13.71, 5.25, 4.66], [9.21, 5.27, 7.95], [11.69, 8.4, 4.02], [11.59, 3.1, 12.94], [5.08, 4.91, 3.61]], "Se": [[6.46, 2.74, 3.03], [11.54, 9.99, 9.13], [6.26, 11.31, 4.7], [3.34, 11.33, 12.22], [1.68, 1.11, 8.29], [11.58, 14.1, 11.83], [6.9, 5.87, 5.28], [5.78, 4.45, 13.16], [11.21, 5.82, 4.29], [3.93, 8.19, 3.6], [9.19, 3.68, 12.02], [5.6, 8.71, 7.37], [10.41, 2.59, 1.25], [2.79, 2.33, 11.82], [2.7, 3.9, 1.58], [0.81, 13.78, 11.0], [6.44, 1.73, 11.18], [7.11, 5.47, 9.31], [10.84, 6.01, 9.96], [13.4, 8.63, 6.07], [7.58, 0.21, 5.48], [12.32, 5.38, 0.04], [8.02, 8.94, 10.41], [8.66, 12.73, 10.52], [13.74, 7.86, 2.51], [5.19, 0.18, 0.03], [13.59, 10.42, 11.91], [6.34, 6.42, 1.85], [0.62, 11.98, 7.55], [10.12, 2.36, 8.67], [3.71, 11.78, 8.21], [6.36, 10.73, 0.42], [5.88, 0.17, 8.06], [9.98, 10.93, 13.45], [10.49, 12.73, 6.92], [11.51, 13.29, 1.31], [4.66, 3.39, 8.08], [13.39, 2.79, 3.91], [13.19, 4.97, 7.26], [1.92, 13.68, 3.0], [5.01, 8.21, 13.1], [1.48, 10.23, 0.94], [2.73, 6.42, 6.33], [1.63, 6.76, 13.16], [8.73, 7.05, 13.27], [3.85, 6.35, 10.13], [0.04, 1.71, 14.1], [12.88, 11.56, 3.9], [13.79, 4.14, 10.99], [9.58, 7.78, 6.82], [8.41, 8.97, 3.06], [0.49, 7.72, 9.43]]}}, "density": {"method": "The volume that VASP's r²SCAN+rVV10 gave after the learned potential's quench.", "known_error": "It was about 4% under the measured density in 32 chalcogenide glasses and films.", "g_per_cm3": 5.02}, "thermal_conductivity": {"method": "Calculated by the harmonic theory of Allen and Feldman, in r²SCAN+rVV10 without spin, by our plane-wave PAW DFT code. That relaxed the cell's atoms again at its volume, to 0.003 eV/Å, and found its force constants by perturbation theory, at 300 eV and Γ. They were interpolated to 4×4×4 wavevectors, with the long-ranged forces of the Born charges. A mode's diffusivity sums its couplings to the others by the heat flux, and we gave that sum's delta function a Gaussian's standard deviation of 0.38 meV, which is four spacings of the lower half of the modes. The modes have Bose–Einstein statistics, and the structure is frozen at every temperature. Anharmonicity, the long free paths of sound waves, any electrons' heat and a film's interfaces are left out.", "known_error": "It usually reads low, and it failed its check on changes. For about 35 chalcogenide glasses and films at room temperature, it gave a median of about 0.75 of the measured value, and 0.6 to 1.15 for eight in ten. Most bulk selenides read about 0.7, as did Ge₂Sb₂Te₅, the best-measured film, while one laboratory's films and two Te-rich glasses mostly read high. It followed the changes among bulk Ge–Ga–Se glasses, but among like tellurides it did worse than assuming none. Other temperatures are unchecked, and many such glasses soften or crystallise below 600 K.", "at_300_k_w_per_m_k": 0.163, "along_x_y_and_z_at_300_k_w_per_m_k": [0.161, 0.17, 0.157], "by_temperature_w_per_m_k": {"100 K": 0.145, "150 K": 0.155, "200 K": 0.159, "250 K": 0.162, "300 K": 0.163, "400 K": 0.164, "500 K": 0.165, "600 K": 0.165}}, "dielectric_response": {"method": "Perturbation theory in r²SCAN+rVV10 by our DFT code, on one shifted k-point, with the ions' part from the harmonic modes at Γ. One soft mode can dominate that part in a cell.", "known_error": "These weren't checked against measurements, and defect levels in a quenched cell's gap can inflate them. In 99 chalcogenide cells the electronic constant was a median 6% above that of a method in VASP, and the static one 9%. In this cell, the program warned that the k-points may be too few for this response.", "electronic_dielectric_constant": 10.3, "static_dielectric_constant": 21.4, "mean_born_charges_e": {"As": 1.17, "In": 3.3, "Sb": 3.29, "Se": -1.86}}, "run_times": ["r²SCAN+rVV10 relaxation, perturbation theory with a field and Allen–Feldman sums in our DFT code (100 atoms): 1,386 s on 16 vCPUs (AMD EPYC)."]}